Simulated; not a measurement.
{"material": "amorphous Hf₅₄Ti₄₆ oxide", "family": "amorphous high-κ oxides", "design": {"base": "Hf", "second": "Ti", "second_percent": 46, "third": null, "third_percent": 0, "fourth": null, "fourth_percent": 0, "nitrogen": 0}, "nominal_atomic_percent": {"Hf": 18.0, "O": 66.67, "Ti": 15.33}, "method": "One cell of this glass, which learned potentials quenched from the melt and DFT then relaxed. One cell's values scatter about the glass's. Springs kept the hot anions from pairing. So fast a quench leaves more disorder than a real glass has, and the composition may really crystallise or unmix. VASP then calculated the cells in r²SCAN+rVV10 at one k-point, without spin. A cell counts as relaxed if no force is over 0.15 eV/Å. A learned potential proposes how the ions follow a strain or a field, and directions in which it slides are pinned. That can leave one cell's modulus a fifth too high. The moduli are Voigt's averages, an upper bound. Neighbours are counted within 1.32 times the cation's usual distance to its three nearest anions, and their means are over the cations. The mean bond length averages each kind of bond's median. The formation energy is from the elements' crystals and molecules, whose runs had their own cutoff and k-meshes, with no correction. The electrons' responses are plain r²SCAN's. The spectrum is of independent electrons on a finer mesh, with the empty bands raised by HSE06's shift. Tauc's line is fitted where α is 30,000 to 200,000 per cm, and no gap is given where it ends well below the cells' lowest transitions. The index is at 633 nm, from ε∞ in a finite field, with that spectrum's dispersion.", "check_against_measurements": {"summary": "Against measurements on dense films and bulk glasses of oxides and oxynitrides, this method's mean error, and its root-mean-square error in a change, were: density 1% low and 5% (45 cases); Young's modulus 18% low and 21% (29 cases); index 1% high and 3% (34 cases); dielectric constant κ 3% low and 37% (76 cases); Tauc gap 13% low and 23% (31 cases, and 1 with no value). Over amorphous materials of all sorts, they were 1% high and 2% for 50 bond lengths, and 1% high and 13% for 53 coordination numbers. No formation energy or thermal conductivity was compared.", "properties": {"density": {"bar": "met", "least_change_taken_as_resolved": "12%"}, "Young's modulus": {"bar": "missed, with an error in a change of 21% (23% among films), against a bar of 11% and 64% for predicting no change", "least_change_taken_as_resolved": "26%"}, "refractive index": {"bar": "missed, with an error in a change of 4.1% among films, against a bar of 3.5% and 19% for predicting no change", "least_change_taken_as_resolved": "7%"}, "dielectric constant κ": {"bar": "missed, with an error in a change of 37% (45% among films), against a bar of 15% and 90% for predicting no change", "least_change_taken_as_resolved": "57%"}, "Tauc gap": {"bar": "missed, with an error in a change of 23%, against a bar of 9% and 39% for predicting no change", "least_change_taken_as_resolved": "26%"}, "mean bond length": {"bar": "missed, with an error in a change of 2.7% among films, against a bar of 2% and 22% for predicting no change", "least_change_taken_as_resolved": "4%"}, "mean coordination number": {"bar": "missed, with an error in a change of 13% (15% among films), against a bar of 10% and 69% for predicting no change", "least_change_taken_as_resolved": "17%"}}}, "atoms_in_the_cell": {"Hf": 18, "O": 68, "Ti": 16}, "density_g_per_cm3": 7.096, "youngs_modulus_gpa": 112.531, "mean_coordination": 6.206, "mean_bond_length_angstrom": 2.04, "formation_energy_ev_per_atom": -3.51, "bulk_modulus_gpa": 120.363, "shear_modulus_gpa": 41.859, "failures": [], "structure_from_the_learned_potential": {"cubic_cell_side_angstrom": 10.619, "positions_angstrom": {"Hf": [[7.854, 2.232, 7.503], [1.76, 1.281, 9.189], [6.139, 6.388, 2.758], [7.23, 7.504, 10.084], [3.325, 4.272, 4.812], [1.049, 2.194, 6.34], [1.385, 8.952, 4.019], [4.497, 0.792, 0.154], [0.577, 8.34, 10.241], [3.443, 1.294, 3.509], [9.676, 0.624, 4.178], [7.008, 3.799, 10.295], [7.742, 7.595, 5.944], [8.663, 10.494, 10.038], [5.662, 4.896, 7.44], [6.217, 9.694, 7.923], [4.269, 7.689, 5.763], [8.164, 8.91, 2.445]], "O": [[7.935, 3.054, 1.423], [4.202, 3.494, 6.695], [6.859, 3.744, 6.12], [0.486, 6.763, 1.135], [8.041, 0.289, 1.353], [4.094, 6.598, 1.672], [4.101, 9.358, 0.483], [9.33, 3.632, 7.483], [8.502, 1.061, 5.867], [0.061, 1.318, 10.568], [10.078, 9.438, 8.899], [6.86, 9.595, 9.921], [8.35, 2.011, 9.678], [6.206, 3.11, 8.515], [2.434, 7.412, 9.856], [9.593, 6.713, 9.627], [1.921, 2.432, 2.467], [2.549, 1.047, 0.55], [3.715, 2.222, 9.372], [5.122, 0.741, 2.155], [9.004, 6.067, 6.484], [10.166, 4.902, 3.979], [7.909, 6.09, 1.025], [2.567, 2.287, 5.015], [9.2, 4.28, 10.033], [2.709, 8.792, 5.454], [0.574, 7.245, 4.903], [7.643, 7.435, 3.853], [1.131, 0.335, 3.463], [7.243, 4.781, 3.273], [1.627, 3.274, 8.211], [7.409, 8.018, 8.066], [9.221, 8.903, 6.169], [0.803, 9.65, 1.065], [5.199, 7.3, 9.851], [3.194, 9.916, 3.027], [0.352, 0.117, 5.733], [3.316, 5.945, 6.209], [1.432, 4.329, 5.916], [6.045, 1.066, 6.958], [6.035, 6.522, 6.347], [10.488, 2.484, 4.691], [2.728, 1.133, 7.29], [9.914, 9.292, 3.402], [4.705, 0.034, 8.9], [2.289, 7.742, 2.671], [2.582, 5.018, 0.422], [8.109, 0.163, 8.055], [7.614, 10.387, 3.713], [6.962, 2.085, 3.837], [5.552, 4.852, 0.538], [10.52, 4.141, 1.432], [4.793, 0.505, 4.811], [4.957, 7.927, 3.779], [7.197, 5.451, 8.853], [6.394, 9.242, 5.891], [8.954, 8.647, 0.521], [0.116, 1.22, 7.926], [4.446, 8.507, 7.652], [3.931, 5.192, 8.643], [2.042, 9.819, 9.217], [10.038, 1.808, 2.336], [4.566, 3.024, 3.684], [4.995, 5.341, 4.223], [0.608, 5.755, 7.834], [6.01, 2.092, 0.368], [2.056, 4.856, 3.288], [6.43, 8.086, 1.566]], "Ti": [[2.156, 6.002, 1.849], [4.181, 5.802, 10.441], [0.466, 3.433, 3.136], [2.221, 4.895, 7.667], [0.036, 5.712, 5.462], [4.345, 1.846, 7.697], [9.627, 5.725, 0.62], [1.024, 0.764, 1.631], [4.034, 8.532, 2.247], [6.287, 3.783, 4.324], [9.384, 5.301, 8.188], [6.832, 1.5, 2.033], [3.583, 8.738, 9.359], [9.777, 10.256, 7.153], [6.485, 0.413, 5.102], [9.536, 2.713, 0.588]]}}, "structure_relaxed_by_dft": {"cubic_cell_side_angstrom": 10.584, "positions_angstrom": {"Hf": [[7.842, 2.231, 7.475], [1.742, 1.246, 9.157], [6.129, 6.355, 2.713], [7.213, 7.485, 10.038], [3.324, 4.266, 4.811], [1.034, 2.197, 6.323], [1.38, 8.941, 4.014], [4.484, 0.786, 0.147], [0.576, 8.295, 10.208], [3.443, 1.301, 3.5], [9.628, 0.627, 4.161], [6.99, 3.791, 10.267], [7.717, 7.57, 5.906], [8.649, 10.463, 10.0], [5.646, 4.883, 7.427], [6.206, 9.674, 7.894], [4.274, 7.682, 5.736], [8.145, 8.884, 2.43]], "O": [[7.916, 3.038, 1.425], [4.195, 3.474, 6.667], [6.843, 3.731, 6.108], [0.481, 6.738, 1.144], [8.021, 0.279, 1.346], [4.08, 6.585, 1.665], [4.081, 9.328, 0.476], [9.312, 3.632, 7.451], [8.444, 1.08, 5.831], [0.038, 1.259, 10.538], [10.051, 9.39, 8.863], [6.829, 9.574, 9.889], [8.321, 2.016, 9.647], [6.19, 3.107, 8.491], [2.431, 7.364, 9.831], [9.551, 6.692, 9.616], [1.917, 2.413, 2.444], [2.529, 1.014, 0.534], [3.694, 2.206, 9.344], [5.098, 0.735, 2.145], [8.989, 6.064, 6.464], [10.14, 4.91, 3.923], [7.867, 6.058, 1.018], [2.539, 2.306, 4.985], [9.165, 4.266, 10.002], [2.705, 8.779, 5.449], [0.582, 7.225, 4.903], [7.615, 7.395, 3.826], [1.09, 0.346, 3.469], [7.243, 4.753, 3.247], [1.62, 3.26, 8.19], [7.394, 7.996, 8.026], [9.171, 8.911, 6.098], [0.822, 9.581, 1.08], [5.18, 7.266, 9.804], [3.147, 9.902, 2.996], [0.348, 0.142, 5.722], [3.322, 5.931, 6.19], [1.425, 4.332, 5.913], [6.037, 1.064, 6.937], [6.02, 6.498, 6.321], [10.434, 2.487, 4.675], [2.707, 1.124, 7.254], [9.88, 9.25, 3.393], [4.681, 0.035, 8.858], [2.29, 7.708, 2.687], [2.572, 4.99, 0.438], [8.094, 0.162, 8.03], [7.585, 10.354, 3.695], [6.926, 2.072, 3.821], [5.54, 4.842, 0.571], [10.5, 4.108, 1.4], [4.763, 0.525, 4.826], [4.947, 7.921, 3.752], [7.185, 5.441, 8.825], [6.355, 9.202, 5.856], [8.933, 8.617, 0.501], [0.083, 1.226, 7.912], [4.444, 8.475, 7.623], [3.918, 5.159, 8.623], [2.029, 9.761, 9.175], [10.0, 1.793, 2.327], [4.558, 3.027, 3.664], [4.99, 5.338, 4.185], [0.598, 5.747, 7.854], [5.992, 2.091, 0.365], [2.053, 4.827, 3.287], [6.413, 8.069, 1.543]], "Ti": [[2.14, 5.984, 1.868], [4.162, 5.775, 10.427], [0.464, 3.415, 3.126], [2.209, 4.886, 7.665], [0.03, 5.69, 5.435], [4.326, 1.827, 7.672], [9.596, 5.695, 0.646], [1.028, 0.736, 1.634], [4.026, 8.508, 2.237], [6.276, 3.784, 4.31], [9.346, 5.294, 8.178], [6.812, 1.493, 2.028], [3.586, 8.683, 9.322], [9.758, 10.212, 7.136], [6.468, 0.422, 5.087], [9.5, 2.683, 0.58]]}}, "run_times": ["melt and quench on the learned potential PET-MAD-S 1.6, 4 runs (99 atoms): 3,570 to 4,562 s each on 4 vCPUs (Intel Xeon).", "r²SCAN+rVV10 relaxation in VASP, 6 runs (99 to 102 atoms): 502 to 2,725 s each on 16 vCPUs (AMD EPYC, Intel Xeon).", "r²SCAN response to a field in VASP, 4 runs (99 to 102 atoms): 987 to 1,456 s each on 16 vCPUs (AMD EPYC, Intel Xeon).", "r²SCAN+rVV10 force constants in VASP, 4 runs (99 to 102 atoms): 640 to 783 s each on 16 vCPUs (AMD EPYC, Intel Xeon).", "r²SCAN+rVV10 elastic constants in VASP, 6 runs (99 to 102 atoms): 1,094 to 4,251 s each on 16 vCPUs (AMD EPYC, Intel Xeon).", "HSE06 levels in VASP, 4 runs (99 to 102 atoms): 226 to 392 s each on 16 vCPUs (AMD EPYC, Intel Xeon).", "r²SCAN optical spectrum in VASP, 4 runs (99 to 102 atoms): 755 to 1,059 s each on 16 vCPUs (AMD EPYC, Intel Xeon).", "melt and quench on the learned potential PET-MAD-S 1.6 (with VASP's single points, to correct its pressure), 2 runs (102 atoms): 7,963 to 8,216 s each on 4 vCPUs (AMD EPYC)."]}